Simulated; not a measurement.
{"formula": "SrCaCuO3", "space_group": "Imm2", "property": "magnetic ground state among collinear orders", "method": {"name": "r²SCAN+U (U = 3 eV on Cu)", "program": "dft", "known_error": "It can choose the wrong order, or give one to a crystal that really has none, and on three antiferromagnets of divalent Cu in our tests, r²SCAN with a U made the strongest coupling 1.3 to 1.9 times the measured one. Its competing phases and elements may have used any of our builds. Put on one zero, their energies agreed within 0.13 meV per atom in nine of ten, but about one magnetic run in fifty ended in another state."}, "notes": ["The moments are spins alone, and a site's is that within a sphere whose radius is about 0.4 of its atom's shortest bond.", "A label such as O1 counts that element's sites, in the structure's order.", "In our tests on ten oxides and oxychlorides of divalent Cu, the gap in r²SCAN with a U missed measured ones by 0.4 eV on average, and was from 1.0 too narrow to 0.4 too wide."], "caution": "Some of these results are doubtful; see the notes after them.", "structure": {"cell": {"a": 3.377, "b": 3.858, "c": 12.429}, "sites": [["Sr", "2a", 0, 0, 0], ["Ca", "2a", 0, 0, 0.2969], ["Cu", "2a", 0, 0, 0.6496], ["O", "2a", 0, 0, 0.4889], ["O", "2a", 0, 0, 0.805], ["O", "2b", 0, 0.5, 0.6554]], "relaxed_in": "r²SCAN+U (U = 3 eV on Cu)", "starting_structure": "a calculated one from the Materials Project"}, "values": {"magnetic_order": "antiferromagnetic", "kind_of_order_is_decided_in_this_method": true, "net_moment_μB_per_formula_unit": 0.0, "site_moments_μB": {"Cu": [0.54, -0.54], "O1": [0.07, -0.07], "O2": [0.09, -0.09]}, "list_of_orders": [{"order": "the ground state's order (spins opposed in all of the Cu–Cu pairs at 3.38 Å, all at 3.84 Å and 2/5 at 6.76 Å)", "energy_meV_per_magnetic_atom": -175}, {"order": "spins opposed in half of the Cu–Cu pairs at 3.38 Å, all at 3.84 Å and 3/5 at 6.76 Å", "energy_meV_per_magnetic_atom": -174}, {"order": "spins opposed in none of the Cu–Cu pairs at 3.38 Å, all at 3.84 Å and 2/5 at 6.76 Å", "energy_meV_per_magnetic_atom": -173}, {"order": "spins opposed in half of the Cu–Cu pairs at 3.38 Å, none at 3.84 Å and 2/5 at 6.76 Å", "energy_meV_per_magnetic_atom": -0.7}, {"order": "parallel spins", "energy_meV_per_magnetic_atom": 0}]}, "ground_state": {"method": "r²SCAN+U", "program": "dft", "energy_above_hull_meV_per_atom": 21}, "notes_on_the_results": {"notes": ["By their coarse meshes of k-points, the list's energies can be several meV off.", "Spins are opposed in all of the Cu–Cu pairs at 3.38 Å and in all at 3.86 Å. The spins form alternating (110) layers, 2.5 Å apart. The pairs that O bridges at over 140° are Cu–O–Cu at 3.86 Å (176°), all opposed.", "This is the lowest state found from eight collinear starts. The list's distances and energies, per Cu, are from rougher runs with fewer k-points, on the structure relaxed from parallel spins. With the two compared states relaxed and with the full k-points, this state lies 179 meV per Cu below parallel spins. The list leaves out further states, from −0.1 up.", "The electrons with a U may settle in several states, and this is the lowest that a search found in this cell."]}}